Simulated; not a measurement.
{"formula": "Ca2PtP", "space_group": "Amm2", "property": "relaxed structure and formation energy", "method": {"name": "r²SCAN", "program": "our DFT code", "known_error": "On compounds other than oxides and halides in our tests, it missed measured formation enthalpies by 0.06 eV per atom and volumes by 1.6% on average. Its competing phases and elements may have used any of our builds. Put on one zero, their energies agreed within 0.13 meV per atom in nine of ten, but about one magnetic run in fifty ended in another state."}, "notes": ["A learned potential took the relaxation's first steps, and DFT finished it. No distortion of lower symmetry was looked for, except any that an order of spins or orbitals brings, so the crystal may be unstable against one.", "The values with spin–orbit coupling rest on a further run, with no atom moved. All the others leave it out. In our tests on six compounds, our DFT code and VASP differed by 0.01 eV per atom on average in the coupling's effect on the formation energy.", "The hull is built from a list of measured and predicted phases of these elements, in the same method. Most of those were relaxed by a learned potential and then loosely by DFT, which in a few left the potential's cell as it was.", "In our tests the cohesive energies of 22 transition metals missed by 0.4 eV per atom on average, and a compound carries its elements' errors in proportion.", "The states at the Fermi level are averaged over about 0.1 eV.", "A label such as Ca1 counts that element's sites, in the structure's order.", "The formation energy is relative to fcc Ca, fcc Pt and black P (measured enthalpies usually start from red P or else from white P, which lies higher).", "Our list of phases has no other structure of this formula, so none was compared."], "values": {"formation_energy_eV_per_atom": -1.105, "energy_above_hull_meV_per_atom": 114, "cohesive_energy_eV_per_atom": 4.41, "band_gap_eV": 0.0, "states_at_fermi_level_per_eV_per_atom": 0.6, "unenhanced_sommerfeld_coefficient_mJ_per_K2_per_mol_of_atoms": 1.4, "density_g_per_cm3": 5.54, "volume_Å3_per_atom": 22.94, "magnetic_order": "none", "formation_energy_with_spin_orbit_eV_per_atom": -1.089, "band_gap_with_spin_orbit_eV": 0.0, "states_at_fermi_level_with_spin_orbit_per_eV_per_atom": 0.55, "dimensions_of_bonding": 3, "is_polar": true, "nearest_neighbours_Å": {"Pt–P": 2.4, "Ca–P": 2.9, "Ca–Pt": 2.91}, "neighbours": {"Ca1": "3 Pt (2 at 2.91 and 1 at 2.96 Å), 4 P at 3.19 Å and 6 Ca (2 at 3.57 and 4 at 3.69 Å)", "Ca2": "3 P (2 at 2.90 and 1 at 2.98 Å), 4 Pt at 3.18 Å and 6 Ca (2 at 3.57 and 4 at 3.69 Å)", "Pt": "2 P at 2.40 Å (129° apart) and 3 Ca (2 at 2.91 and 1 at 2.96 Å)", "P": "2 Pt at 2.40 Å (129° apart) and 7 Ca (2 at 2.90, 1 at 2.98 and 4 at 3.19 Å)"}, "lowest_mixture_of_other_formulas": [{"formula": "Ca3P2", "space_group": "C2/m", "share_of_atoms": 0.625, "formation_energy_eV_per_atom": -1.334, "structure_is_from": "OQMD"}, {"formula": "CaPt2", "space_group": "Fd-3m", "share_of_atoms": 0.375, "formation_energy_eV_per_atom": -1.024, "structure_is_from": "the Materials Project"}], "energy_above_that_mixture_meV_per_atom": 114}, "structure": {"cell": {"a": 4.321, "b": 4.322, "c": 9.824}, "sites": [["Ca", "2a", 0, 0, 0], ["Ca", "2b", 0.5, 0, 0.2896], ["Pt", "2a", 0, 0, 0.6983], ["P", "2b", 0.5, 0, 0.593]], "relaxed_in": "r²SCAN", "before_relaxation": {"source": "a calculated one from the Alexandria database", "space_group": "Amm2", "cell": {"a": 4.341, "b": 4.323, "c": 9.903}, "sites": [["Ca", "2a", 0, 0, 0], ["Ca", "2b", 0.5, 0, 0.2895], ["Pt", "2a", 0, 0, 0.7], ["P", "2b", 0.5, 0, 0.5924]]}}, "notes_on_the_results": {"notes": ["Through its 4 P, Ca1 shares edges with 6 Ca, and corners with 12 Ca (Ca–P–Ca 73 to 147°). Through its 3 P, Ca2 shares edges with 2 Ca, and corners with 14 Ca (Ca–P–Ca 73 to 134°). That count leaves out Pt.", "No lower state came from starting with parallel or opposed spins."]}, "run_times": {"relaxation_and_ground_state": ["The learned potential PET-MAD, first guess at the structure, which DFT may not use (4 atoms): 16 s on 4 vCPUs (AMD EPYC).", "Our DFT code, r²SCAN single point, 9 runs: from 10 s (4 atoms, 420 k-points, light settings) to 44 s (8 atoms, 192 k-points, spin-polarised, light settings) on 4 vCPUs (Intel Xeon), summing to 3.4 min.", "Our DFT code, r²SCAN single point (8 atoms, 192 k-points, spin-polarised, light settings): 11 s on 16 vCPUs (AMD EPYC).", "Our DFT code, r²SCAN relaxation (4 atoms, 420 k-points, 7 steps): 30 s on 4 vCPUs (Intel Xeon).", "Our DFT code, r²SCAN relaxation (4 atoms, 2,160 k-points, 3 steps): 20 s on 16 vCPUs (Intel Xeon).", "Our DFT code, r²SCAN single point with band energies (4 atoms, 504 k-points, bands at 370 k-points): 32 s on 4 vCPUs (Intel Xeon).", "Our DFT code, r²SCAN single point with density of states (4 atoms, 1,911 k-points): 22 s on 16 vCPUs (Intel Xeon).", "Our DFT code, r²SCAN+SOC single point with density of states (4 atoms, 1,911 k-points): 43 s on 16 vCPUs (Intel Xeon).", "Together these used 44 vCPU-minutes."]}}